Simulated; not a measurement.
{"series": "The resistance that guests add to the Σ5 (210)[001] symmetric tilt boundary of Al3Sc (L12)", "what_changes": "the guest", "about": "These values are gathered from the members' own records, and the series may have further members that aren't given here. A pair of members is compared in the methods that have both. The methods disagree on it if two put it in opposite orders, each by more than any stated margin, and it's otherwise too close to tell if one is within that margin. Signs are counted likewise. A percentage is null where the mean size is within the margin. Agreement between methods doesn't show that they're right.", "quantities": [{"quantity": "the added specific resistance at 0.89 guests per nm², in fΩ m²", "methods_and_checks": [{"for": ["Ag in place of Al", "Ag in place of Sc", "Al in place of Sc", "B as an interstitial", "C as an interstitial", "Cl in place of Al", "Cl in place of Sc", "Co in place of Al", "Co in place of Sc", "Cu in place of Al", "Cu in place of Sc", "F as an interstitial", "H as an interstitial", "Mg in place of Al", "Mg in place of Sc", "Mo in place of Al", "Mo in place of Sc", "N as an interstitial", "Ni in place of Al", "Ni in place of Sc", "O as an interstitial", "P in place of Al", "P in place of Sc", "Ru in place of Al", "Ru in place of Sc", "S in place of Al", "S in place of Sc", "Sc in place of Al", "Si in place of Al", "Si in place of Sc", "Ta in place of Al", "Ta in place of Sc", "Ti in place of Sc", "W in place of Al", "W in place of Sc", "Zn in place of Al", "Zn in place of Sc"], "about": "Landauer transmission from plane-wave DFT, in r²SCAN, PBEsol and LAK (the meta-GGA of Lebeda, Aschebrock and Kümmel), across one flat, ordered boundary that r²SCAN relaxed from potentials' proposals. The resistance leaves out the perfect crystals' ballistic one. We found no usable measurement of what a known amount of an impurity adds to a boundary's resistance. On elemental metals' clean boundaries this method missed its lab check, as in earlier studies, since real polycrystals resisted up to several times as much. The guests are an ordered array, relaxed from the lowest site that a dilute search found."}, {"for": ["Mn in place of Al", "Mn in place of Sc", "Ti in place of Al"], "about": "The resistance leaves out the perfect crystals' ballistic one. We found no usable measurement of what a known amount of an impurity adds to a boundary's resistance. On elemental metals' clean boundaries this method missed its lab check, as in earlier studies, since real polycrystals resisted up to several times as much. The guests are an ordered array, relaxed from the lowest site that a dilute search found."}], "members": [{"member": "Ag in place of Al", "note": "The clean boundary has 1.54 fΩ m² in r²SCAN. In r²SCAN and PBEsol and LAK this cell or the clean one lacks the second, refined self-consistent run, so their difference is less sure.", "r²SCAN": 0.32, "PBEsol": 0.29, "LAK": 0.33}, {"member": "Ag in place of Sc", "note": "The clean boundary has 1.54 fΩ m² in r²SCAN. In r²SCAN and PBEsol and LAK this cell or the clean one lacks the second, refined self-consistent run, so their difference is less sure.", "r²SCAN": 0.21, "PBEsol": 0.22, "LAK": 0.21}, {"member": "Al in place of Sc", "note": "The clean boundary has 1.54 fΩ m² in r²SCAN. In r²SCAN and PBEsol and LAK this cell or the clean one lacks the second, refined self-consistent run, so their difference is less sure.", "r²SCAN": 0.16, "PBEsol": 0.18, "LAK": 0.17}, {"member": "B as an interstitial", "note": "The clean boundary has 1.54 fΩ m² in r²SCAN. In r²SCAN and PBEsol and LAK this cell or the clean one lacks the second, refined self-consistent run, so their difference is less sure.", "r²SCAN": 0.21, "PBEsol": 0.21, "LAK": 0.22}, {"member": "C as an interstitial", "note": "The clean boundary has 1.54 fΩ m² in r²SCAN.", "r²SCAN": 0.27, "PBEsol": 0.28, "LAK": 0.26}, {"member": "Cl in place of Al", "note": "The clean boundary has 1.54 fΩ m² in r²SCAN.", "r²SCAN": 0.2, "PBEsol": 0.19, "LAK": 0.23}, {"member": "Cl in place of Sc", "note": "The clean boundary has 1.54 fΩ m² in r²SCAN.", "r²SCAN": 0.7, "PBEsol": 0.67, "LAK": 0.71}, {"member": "Co in place of Al", "note": "The clean boundary has 1.54 fΩ m² in r²SCAN. In r²SCAN and PBEsol and LAK this cell or the clean one lacks the second, refined self-consistent run, so their difference is less sure.", "r²SCAN": 0.57, "PBEsol": 0.54, "LAK": 0.59}, {"member": "Co in place of Sc", "note": "The clean boundary has 1.54 fΩ m² in r²SCAN. In r²SCAN and PBEsol and LAK this cell or the clean one lacks the second, refined self-consistent run, so their difference is less sure.", "r²SCAN": 0.48, "PBEsol": 0.48, "LAK": 0.5}, {"member": "Cu in place of Al", "note": "The clean boundary has 1.54 fΩ m² in r²SCAN. In r²SCAN and PBEsol and LAK this cell or the clean one lacks the second, refined self-consistent run, so their difference is less sure.", "r²SCAN": 0.28, "PBEsol": 0.25, "LAK": 0.29}, {"member": "Cu in place of Sc", "note": "The clean boundary has 1.54 fΩ m² in r²SCAN. In r²SCAN and PBEsol and LAK this cell or the clean one lacks the second, refined self-consistent run, so their difference is less sure.", "r²SCAN": 0.18, "PBEsol": 0.19, "LAK": 0.18}, {"member": "F as an interstitial", "note": "The clean boundary has 1.54 fΩ m² in r²SCAN.", "r²SCAN": 0.26, "PBEsol": 0.26, "LAK": 0.27}, {"member": "H as an interstitial", "note": "The clean boundary has 1.54 fΩ m² in r²SCAN. In r²SCAN and PBEsol and LAK this cell or the clean one lacks the second, refined self-consistent run, so their difference is less sure.", "r²SCAN": 0.11, "PBEsol": 0.11, "LAK": 0.11}, {"member": "Mg in place of Al", "note": "The clean boundary has 1.54 fΩ m² in r²SCAN. In r²SCAN and PBEsol and LAK this cell or the clean one lacks the second, refined self-consistent run, so their difference is less sure.", "r²SCAN": 0.1, "PBEsol": 0.1, "LAK": 0.11}, {"member": "Mg in place of Sc", "note": "The clean boundary has 1.54 fΩ m² in r²SCAN. In r²SCAN and PBEsol and LAK this cell or the clean one lacks the second, refined self-consistent run, so their difference is less sure.", "r²SCAN": 0.24, "PBEsol": 0.22, "LAK": 0.25}, {"member": "Mn in place of Al", "r²SCAN": 0.35, "PBEsol": 0.42, "LDA": 0.44}, {"member": "Mn in place of Sc", "r²SCAN": 0.16, "PBEsol": 0.17, "LDA": 0.18}, {"member": "Mo in place of Al", "note": "The clean boundary has 1.54 fΩ m² in r²SCAN. In r²SCAN and PBEsol and LAK this cell or the clean one lacks the second, refined self-consistent run, so their difference is less sure.", "r²SCAN": 0.57, "PBEsol": 0.58, "LAK": 0.56}, {"member": "Mo in place of Sc", "note": "The clean boundary has 1.54 fΩ m² in r²SCAN. In r²SCAN and PBEsol and LAK this cell or the clean one lacks the second, refined self-consistent run, so their difference is less sure.", "r²SCAN": 0.13, "PBEsol": 0.17, "LAK": 0.11}, {"member": "N as an interstitial", "note": "The clean boundary has 1.54 fΩ m² in r²SCAN. In r²SCAN and PBEsol and LAK this cell or the clean one lacks the second, refined self-consistent run, so their difference is less sure.", "r²SCAN": 0.04, "PBEsol": 0.05, "LAK": 0.05}, {"member": "Ni in place of Al", "note": "The clean boundary has 1.54 fΩ m² in r²SCAN. In r²SCAN and PBEsol and LAK this cell or the clean one lacks the second, refined self-consistent run, so their difference is less sure.", "r²SCAN": 0.43, "PBEsol": 0.39, "LAK": 0.44}, {"member": "Ni in place of Sc", "note": "The clean boundary has 1.54 fΩ m² in r²SCAN. In r²SCAN and PBEsol and LAK this cell or the clean one lacks the second, refined self-consistent run, so their difference is less sure.", "r²SCAN": 0.31, "PBEsol": 0.31, "LAK": 0.31}, {"member": "O as an interstitial", "note": "The clean boundary has 1.54 fΩ m² in r²SCAN. In r²SCAN and PBEsol and LAK this cell or the clean one lacks the second, refined self-consistent run, so their difference is less sure.", "r²SCAN": 0.25, "PBEsol": 0.24, "LAK": 0.26}, {"member": "P in place of Al", "note": "The clean boundary has 1.54 fΩ m² in r²SCAN. In r²SCAN and PBEsol and LAK this cell or the clean one lacks the second, refined self-consistent run, so their difference is less sure.", "r²SCAN": 0.17, "PBEsol": 0.16, "LAK": 0.16}, {"member": "P in place of Sc", "note": "The clean boundary has 1.54 fΩ m² in r²SCAN. In r²SCAN and PBEsol and LAK this cell or the clean one lacks the second, refined self-consistent run, so their difference is less sure.", "r²SCAN": 0.42, "PBEsol": 0.4, "LAK": 0.42}, {"member": "Ru in place of Al", "note": "The clean boundary has 1.54 fΩ m² in r²SCAN. In r²SCAN and PBEsol and LAK this cell or the clean one lacks the second, refined self-consistent run, so their difference is less sure.", "r²SCAN": 0.65, "PBEsol": 0.63, "LAK": 0.67}, {"member": "Ru in place of Sc", "note": "The clean boundary has 1.54 fΩ m² in r²SCAN. In r²SCAN and PBEsol and LAK this cell or the clean one lacks the second, refined self-consistent run, so their difference is less sure. An atom moved by 0.3 Å in the last relaxation, so this form differs from the bicrystal's.", "r²SCAN": 0.33, "PBEsol": 0.34, "LAK": 0.34}, {"member": "S in place of Al", "note": "The clean boundary has 1.54 fΩ m² in r²SCAN. In r²SCAN and PBEsol and LAK this cell or the clean one lacks the second, refined self-consistent run, so their difference is less sure.", "r²SCAN": 0.22, "PBEsol": 0.2, "LAK": 0.22}, {"member": "S in place of Sc", "note": "The clean boundary has 1.54 fΩ m² in r²SCAN. In r²SCAN and PBEsol and LAK this cell or the clean one lacks the second, refined self-consistent run, so their difference is less sure.", "r²SCAN": 0.39, "PBEsol": 0.39, "LAK": 0.4}, {"member": "Sc in place of Al", "note": "The clean boundary has 1.54 fΩ m² in r²SCAN. In r²SCAN and PBEsol and LAK this cell or the clean one lacks the second, refined self-consistent run, so their difference is less sure.", "r²SCAN": 0.25, "PBEsol": 0.25, "LAK": 0.26}, {"member": "Si in place of Al", "note": "The clean boundary has 1.54 fΩ m² in r²SCAN. In r²SCAN and PBEsol and LAK this cell or the clean one lacks the second, refined self-consistent run, so their difference is less sure.", "r²SCAN": 0.08, "PBEsol": 0.07, "LAK": 0.08}, {"member": "Si in place of Sc", "note": "The clean boundary has 1.54 fΩ m² in r²SCAN. In r²SCAN and PBEsol and LAK this cell or the clean one lacks the second, refined self-consistent run, so their difference is less sure.", "r²SCAN": 0.31, "PBEsol": 0.31, "LAK": 0.31}, {"member": "Ta in place of Al", "note": "The clean boundary has 1.54 fΩ m² in r²SCAN. In r²SCAN and PBEsol and LAK this cell or the clean one lacks the second, refined self-consistent run, so their difference is less sure.", "r²SCAN": 0.59, "PBEsol": 0.6, "LAK": 0.59}, {"member": "Ta in place of Sc", "note": "The clean boundary has 1.54 fΩ m² in r²SCAN. In r²SCAN and PBEsol and LAK this cell or the clean one lacks the second, refined self-consistent run, so their difference is less sure.", "r²SCAN": 0.03, "PBEsol": 0.05, "LAK": 0.01}, {"member": "Ti in place of Al", "r²SCAN": 0.37, "PBEsol": 0.48, "LDA": 0.48}, {"member": "Ti in place of Sc", "note": "The clean boundary has 1.54 fΩ m² in r²SCAN. In r²SCAN and PBEsol and LAK this cell or the clean one lacks the second, refined self-consistent run, so their difference is less sure.", "r²SCAN": 0.02, "PBEsol": 0.02, "LAK": 0.01}, {"member": "W in place of Al", "note": "The clean boundary has 1.54 fΩ m² in r²SCAN. In r²SCAN and PBEsol and LAK this cell or the clean one lacks the second, refined self-consistent run, so their difference is less sure.", "r²SCAN": 0.56, "PBEsol": 0.57, "LAK": 0.55}, {"member": "W in place of Sc", "note": "The clean boundary has 1.54 fΩ m² in r²SCAN. In r²SCAN and PBEsol and LAK this cell or the clean one lacks the second, refined self-consistent run, so their difference is less sure.", "r²SCAN": 0.1, "PBEsol": 0.14, "LAK": 0.08}, {"member": "Zn in place of Al", "note": "The clean boundary has 1.54 fΩ m² in r²SCAN. In r²SCAN and PBEsol and LAK this cell or the clean one lacks the second, refined self-consistent run, so their difference is less sure.", "r²SCAN": 0.13, "PBEsol": 0.12, "LAK": 0.14}, {"member": "Zn in place of Sc", "note": "The clean boundary has 1.54 fΩ m² in r²SCAN. In r²SCAN and PBEsol and LAK this cell or the clean one lacks the second, refined self-consistent run, so their difference is less sure.", "r²SCAN": 0.16, "PBEsol": 0.17, "LAK": 0.16}], "agreement": {"margin": 0.046, "PBEsol against r²SCAN": {"on_each_member's_sign": {"agree": 37, "disagree": 0, "too_close_to_tell": 3}, "on_each_pair's_order": {"agree": 643, "disagree": 2, "too_close_to_tell": 135}, "mean_difference": 0.00275, "mean_absolute_difference_as_percent_of_the_mean_size": 6.1, "mean_absolute_difference_in_changes_between_members_as_percent_of_their_mean_size": 13.6}, "LAK against r²SCAN": {"on_each_member's_sign": {"agree": 34, "disagree": 0, "too_close_to_tell": 3}, "on_each_pair's_order": {"agree": 563, "disagree": 0, "too_close_to_tell": 103}, "mean_difference": 0.00351, "mean_absolute_difference_as_percent_of_the_mean_size": 3.4, "mean_absolute_difference_in_changes_between_members_as_percent_of_their_mean_size": 6.2}, "LDA against r²SCAN": {"on_each_member's_sign": {"agree": 3, "disagree": 0}, "on_each_pair's_order": {"agree": 2, "disagree": 0, "too_close_to_tell": 1}, "mean_difference": 0.0733, "mean_absolute_difference_as_percent_of_the_mean_size": 25.0, "mean_absolute_difference_in_changes_between_members_as_percent_of_their_mean_size": 42.9}}}, {"quantity": "the added specific resistance at 2.68 guests per nm², in fΩ m²", "methods_and_checks": [{"for": ["Ag in place of Al", "Ag in place of Sc", "Al in place of Sc", "B as an interstitial", "C as an interstitial", "Cl in place of Al", "Co in place of Al", "Co in place of Sc", "Cu in place of Al", "Cu in place of Sc", "H as an interstitial", "Mg in place of Al", "Mg in place of Sc", "Mo in place of Al", "Mo in place of Sc", "N as an interstitial", "Ni in place of Al", "Ni in place of Sc", "O as an interstitial", "P in place of Al", "P in place of Sc", "Ru in place of Al", "Ru in place of Sc", "S in place of Al", "S in place of Sc", "Sc in place of Al", "Si in place of Al", "Si in place of Sc", "Ta in place of Al", "Ta in place of Sc", "Ti in place of Sc", "W in place of Al", "W in place of Sc", "Zn in place of Al", "Zn in place of Sc"], "about": "Landauer transmission from plane-wave DFT, in r²SCAN, PBEsol and LAK (the meta-GGA of Lebeda, Aschebrock and Kümmel), across one flat, ordered boundary that r²SCAN relaxed from potentials' proposals. The resistance leaves out the perfect crystals' ballistic one. We found no usable measurement of what a known amount of an impurity adds to a boundary's resistance. On elemental metals' clean boundaries this method missed its lab check, as in earlier studies, since real polycrystals resisted up to several times as much. The guests are an ordered array, relaxed from the lowest site that a dilute search found."}, {"for": ["Mn in place of Al", "Mn in place of Sc", "Ti in place of Al"], "about": "The resistance leaves out the perfect crystals' ballistic one. We found no usable measurement of what a known amount of an impurity adds to a boundary's resistance. On elemental metals' clean boundaries this method missed its lab check, as in earlier studies, since real polycrystals resisted up to several times as much. The guests are an ordered array, relaxed from the lowest site that a dilute search found."}], "members": [{"member": "Ag in place of Al", "note": "The clean boundary has 1.54 fΩ m² in r²SCAN. In r²SCAN and PBEsol and LAK this cell or the clean one lacks the second, refined self-consistent run, so their difference is less sure.", "r²SCAN": 0.77, "PBEsol": 0.76, "LAK": 0.79}, {"member": "Ag in place of Sc", "note": "The clean boundary has 1.54 fΩ m² in r²SCAN. In r²SCAN and PBEsol and LAK this cell or the clean one lacks the second, refined self-consistent run, so their difference is less sure.", "r²SCAN": 0.8, "PBEsol": 0.86, "LAK": 0.78}, {"member": "Al in place of Sc", "note": "The clean boundary has 1.54 fΩ m² in r²SCAN. In r²SCAN and PBEsol and LAK this cell or the clean one lacks the second, refined self-consistent run, so their difference is less sure.", "r²SCAN": 0.5, "PBEsol": 0.52, "LAK": 0.5}, {"member": "B as an interstitial", "note": "The clean boundary has 1.54 fΩ m² in r²SCAN. From its start at the searched site the grains slid by 0.4 Å, and neighbours' distances changed by up to 0.7 Å. So the boundary has changed its form, and the added resistance includes that. In r²SCAN and PBEsol and LAK this cell or the clean one lacks the second, refined self-consistent run, so their difference is less sure.", "r²SCAN": 0.44, "PBEsol": 0.44, "LAK": 0.48}, {"member": "C as an interstitial", "note": "The clean boundary has 1.54 fΩ m² in r²SCAN.", "r²SCAN": 0.9, "PBEsol": 0.85, "LAK": 0.91}, {"member": "Cl in place of Al", "note": "The clean boundary has 1.54 fΩ m² in r²SCAN. From its start at the searched site the grains slid by 0.6 Å, and neighbours' distances changed by up to 0.3 Å. So the boundary has changed its form, and the added resistance includes that.", "r²SCAN": 0.57, "PBEsol": 0.52, "LAK": 0.62}, {"member": "Co in place of Al", "note": "The clean boundary has 1.54 fΩ m² in r²SCAN. In r²SCAN and PBEsol and LAK this cell or the clean one lacks the second, refined self-consistent run, so their difference is less sure.", "r²SCAN": 1.05, "PBEsol": 1.0, "LAK": 1.13}, {"member": "Co in place of Sc", "note": "The clean boundary has 1.54 fΩ m² in r²SCAN. In r²SCAN and PBEsol and LAK this cell or the clean one lacks the second, refined self-consistent run, so their difference is less sure.", "r²SCAN": 1.01, "PBEsol": 0.92, "LAK": 1.1}, {"member": "Cu in place of Al", "note": "The clean boundary has 1.54 fΩ m² in r²SCAN. In r²SCAN and PBEsol and LAK this cell or the clean one lacks the second, refined self-consistent run, so their difference is less sure.", "r²SCAN": 0.63, "PBEsol": 0.62, "LAK": 0.66}, {"member": "Cu in place of Sc", "note": "The clean boundary has 1.54 fΩ m² in r²SCAN. In r²SCAN and PBEsol and LAK this cell or the clean one lacks the second, refined self-consistent run, so their difference is less sure.", "r²SCAN": 0.7, "PBEsol": 0.74, "LAK": 0.69}, {"member": "H as an interstitial", "note": "The clean boundary has 1.54 fΩ m² in r²SCAN. In r²SCAN and PBEsol and LAK this cell or the clean one lacks the second, refined self-consistent run, so their difference is less sure.", "r²SCAN": 0.23, "PBEsol": 0.22, "LAK": 0.24}, {"member": "Mg in place of Al", "note": "The clean boundary has 1.54 fΩ m² in r²SCAN. In r²SCAN and PBEsol and LAK this cell or the clean one lacks the second, refined self-consistent run, so their difference is less sure.", "r²SCAN": 0.26, "PBEsol": 0.26, "LAK": 0.26}, {"member": "Mg in place of Sc", "note": "The clean boundary has 1.54 fΩ m² in r²SCAN. In r²SCAN and PBEsol and LAK this cell or the clean one lacks the second, refined self-consistent run, so their difference is less sure.", "r²SCAN": 0.67, "PBEsol": 0.64, "LAK": 0.69}, {"member": "Mn in place of Al", "r²SCAN": 0.78, "PBEsol": 0.79, "LDA": 0.8}, {"member": "Mn in place of Sc", "r²SCAN": 0.42, "PBEsol": 0.44, "LDA": 0.46}, {"member": "Mo in place of Al", "note": "The clean boundary has 1.54 fΩ m² in r²SCAN. In r²SCAN and PBEsol and LAK this cell or the clean one lacks the second, refined self-consistent run, so their difference is less sure.", "r²SCAN": 1.23, "PBEsol": 1.22, "LAK": 1.24}, {"member": "Mo in place of Sc", "note": "The clean boundary has 1.54 fΩ m² in r²SCAN. In r²SCAN and PBEsol and LAK this cell or the clean one lacks the second, refined self-consistent run, so their difference is less sure.", "r²SCAN": 0.68, "PBEsol": 0.71, "LAK": 0.7}, {"member": "N as an interstitial", "note": "The clean boundary has 1.54 fΩ m² in r²SCAN. In r²SCAN and PBEsol and LAK this cell or the clean one lacks the second, refined self-consistent run, so their difference is less sure.", "r²SCAN": 0.22, "PBEsol": 0.22, "LAK": 0.23}, {"member": "Ni in place of Al", "note": "The clean boundary has 1.54 fΩ m² in r²SCAN. In r²SCAN and PBEsol and LAK this cell or the clean one lacks the second, refined self-consistent run, so their difference is less sure.", "r²SCAN": 0.92, "PBEsol": 0.88, "LAK": 0.97}, {"member": "Ni in place of Sc", "note": "The clean boundary has 1.54 fΩ m² in r²SCAN. In r²SCAN and PBEsol and LAK this cell or the clean one lacks the second, refined self-consistent run, so their difference is less sure.", "r²SCAN": 0.9, "PBEsol": 0.89, "LAK": 0.92}, {"member": "O as an interstitial", "note": "The clean boundary has 1.54 fΩ m² in r²SCAN. In r²SCAN and PBEsol and LAK this cell or the clean one lacks the second, refined self-consistent run, so their difference is less sure.", "r²SCAN": 0.59, "PBEsol": 0.56, "LAK": 0.62}, {"member": "P in place of Al", "note": "The clean boundary has 1.54 fΩ m² in r²SCAN. In r²SCAN and PBEsol and LAK this cell or the clean one lacks the second, refined self-consistent run, so their difference is less sure.", "r²SCAN": 0.5, "PBEsol": 0.47, "LAK": 0.5}, {"member": "P in place of Sc", "note": "The clean boundary has 1.54 fΩ m² in r²SCAN. In r²SCAN and PBEsol and LAK this cell or the clean one lacks the second, refined self-consistent run, so their difference is less sure.", "r²SCAN": 0.37, "PBEsol": 0.39, "LAK": 0.37}, {"member": "Ru in place of Al", "note": "The clean boundary has 1.54 fΩ m² in r²SCAN. In r²SCAN and PBEsol and LAK this cell or the clean one lacks the second, refined self-consistent run, so their difference is less sure.", "r²SCAN": 1.03, "PBEsol": 0.99, "LAK": 1.08}, {"member": "Ru in place of Sc", "note": "The clean boundary has 1.54 fΩ m² in r²SCAN. In r²SCAN and PBEsol and LAK this cell or the clean one lacks the second, refined self-consistent run, so their difference is less sure.", "r²SCAN": 0.42, "PBEsol": 0.45, "LAK": 0.43}, {"member": "S in place of Al", "note": "The clean boundary has 1.54 fΩ m² in r²SCAN. From its start at the searched site the grains slid by 0.4 Å, and neighbours' distances changed by up to 0.3 Å. So the boundary has changed its form, and the added resistance includes that. In r²SCAN and PBEsol and LAK this cell or the clean one lacks the second, refined self-consistent run, so their difference is less sure.", "r²SCAN": 0.52, "PBEsol": 0.48, "LAK": 0.55}, {"member": "S in place of Sc", "note": "The clean boundary has 1.54 fΩ m² in r²SCAN. In r²SCAN and PBEsol and LAK this cell or the clean one lacks the second, refined self-consistent run, so their difference is less sure.", "r²SCAN": 0.64, "PBEsol": 0.64, "LAK": 0.65}, {"member": "Sc in place of Al", "note": "The clean boundary has 1.54 fΩ m² in r²SCAN. In r²SCAN and PBEsol and LAK this cell or the clean one lacks the second, refined self-consistent run, so their difference is less sure.", "r²SCAN": 0.53, "PBEsol": 0.52, "LAK": 0.55}, {"member": "Si in place of Al", "note": "The clean boundary has 1.54 fΩ m² in r²SCAN. In r²SCAN and PBEsol and LAK this cell or the clean one lacks the second, refined self-consistent run, so their difference is less sure.", "r²SCAN": 0.24, "PBEsol": 0.21, "LAK": 0.23}, {"member": "Si in place of Sc", "note": "The clean boundary has 1.54 fΩ m² in r²SCAN. In r²SCAN and PBEsol and LAK this cell or the clean one lacks the second, refined self-consistent run, so their difference is less sure.", "r²SCAN": 0.42, "PBEsol": 0.43, "LAK": 0.42}, {"member": "Ta in place of Al", "note": "The clean boundary has 1.54 fΩ m² in r²SCAN. In r²SCAN and PBEsol and LAK this cell or the clean one lacks the second, refined self-consistent run, so their difference is less sure.", "r²SCAN": 1.15, "PBEsol": 1.17, "LAK": 1.13}, {"member": "Ta in place of Sc", "note": "The clean boundary has 1.54 fΩ m² in r²SCAN. In r²SCAN and PBEsol and LAK this cell or the clean one lacks the second, refined self-consistent run, so their difference is less sure.", "r²SCAN": 0.45, "PBEsol": 0.49, "LAK": 0.43}, {"member": "Ti in place of Al", "r²SCAN": 0.78, "PBEsol": 0.89, "LDA": 1.14}, {"member": "Ti in place of Sc", "note": "The clean boundary has 1.54 fΩ m² in r²SCAN. In r²SCAN and PBEsol and LAK this cell or the clean one lacks the second, refined self-consistent run, so their difference is less sure.", "r²SCAN": 0.14, "PBEsol": 0.17, "LAK": 0.11}, {"member": "W in place of Al", "note": "The clean boundary has 1.54 fΩ m² in r²SCAN. In r²SCAN and PBEsol and LAK this cell or the clean one lacks the second, refined self-consistent run, so their difference is less sure.", "r²SCAN": 1.32, "PBEsol": 1.28, "LAK": 1.35}, {"member": "W in place of Sc", "note": "The clean boundary has 1.54 fΩ m² in r²SCAN. In r²SCAN and PBEsol and LAK this cell or the clean one lacks the second, refined self-consistent run, so their difference is less sure.", "r²SCAN": 0.67, "PBEsol": 0.67, "LAK": 0.69}, {"member": "Zn in place of Al", "note": "The clean boundary has 1.54 fΩ m² in r²SCAN. In r²SCAN and PBEsol and LAK this cell or the clean one lacks the second, refined self-consistent run, so their difference is less sure.", "r²SCAN": 0.33, "PBEsol": 0.3, "LAK": 0.34}, {"member": "Zn in place of Sc", "note": "The clean boundary has 1.54 fΩ m² in r²SCAN. In r²SCAN and PBEsol and LAK this cell or the clean one lacks the second, refined self-consistent run, so their difference is less sure.", "r²SCAN": 0.57, "PBEsol": 0.58, "LAK": 0.56}], "agreement": {"margin": 0.046, "PBEsol against r²SCAN": {"on_each_member's_sign": {"agree": 38, "disagree": 0}, "on_each_pair's_order": {"agree": 620, "disagree": 0, "too_close_to_tell": 83}, "mean_difference": -0.00421, "mean_absolute_difference_as_percent_of_the_mean_size": 4.4, "mean_absolute_difference_in_changes_between_members_as_percent_of_their_mean_size": 12.0}, "LAK against r²SCAN": {"on_each_member's_sign": {"agree": 35, "disagree": 0}, "on_each_pair's_order": {"agree": 540, "disagree": 0, "too_close_to_tell": 55}, "mean_difference": 0.0157, "mean_absolute_difference_as_percent_of_the_mean_size": 3.5, "mean_absolute_difference_in_changes_between_members_as_percent_of_their_mean_size": 8.4}, "LDA against r²SCAN": {"on_each_member's_sign": {"agree": 3, "disagree": 0}, "on_each_pair's_order": {"agree": 2, "disagree": 0, "too_close_to_tell": 1}, "mean_difference": 0.14, "mean_absolute_difference_as_percent_of_the_mean_size": 21.2, "mean_absolute_difference_in_changes_between_members_as_percent_of_their_mean_size": 94.4}}}]}